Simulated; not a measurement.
{"formula": "Pr2Co15Ga2", "space_group": "R-3m", "property": "Bader charges", "method": {"name": "r²SCAN, with Bader's analysis of the density", "program": "our DFT code", "known_error": "In our tests on ten compounds of lanthanides with 4f in the core, our DFT code's charge on the lanthanide was 0.03 to 0.08 e higher than VASP's, and no other element's differed by more."}, "notes": ["Sites are numbered by element in the order of the structure's list, and are given only where an element's atoms differ by 0.05 e or more.", "A Bader charge is not an oxidation state: in a salt it's usually smaller, and in an alloy it also counts how the atoms share the space.", "Our own script averages the atoms' charges, and gives any maximum of the density on a bond between two like atoms of a non-metal or metalloid to those atoms.", "Electrons between the atoms, as in an electride, count as an atom's unless the density has a maximum there.", "The remaining notes are on the crystal's structure and ground state.", "Pr is calculated as trivalent, with its 4f electrons held in the core, so their moment and levels are left out. Its PAW file is pslibrary's, regenerated with an added f projector that was set by agreement with VASP.", "r²SCAN puts the magnetic metals Cr, Fe and Co too low in energy beside many of their compounds, so one that has been made can seem unstable, most of all where that element is among its competing phases.", "r²SCAN can give a metal moments that are too large, or that the real one lacks, and can choose the wrong order."], "values": {"mean_charges_e": {"Pr": 1.47, "Co": -0.21, "Ga": 0.14}, "charges_of_unlike_sites_e": {"Co1": -0.25, "Co2": -0.18, "Co3": -0.23}, "mean_basin_volumes_Å3": {"Pr": 18.1, "Co": 12.7, "Ga": 12.9}}, "structure": {"cell": {"a": 8.429, "c": 12.337}, "sites": [["Pr", "6c", 0, 0, 0.3516], ["Co", "9d", 0.5, 0, 0.5], ["Co", "18f", 0.2824, 0, 0], ["Co", "18h", 0.1666, 0.8334, 0.1819], ["Ga", "6c", 0, 0, 0.1042]], "relaxed_in": "r²SCAN", "starting_structure": "a calculated one from the Materials Project"}, "ground_state": {"method": "r²SCAN", "program": "our DFT code", "energy_above_hull_meV_per_atom": 119, "magnetic_order_without_4f_moments": "ferromagnetic"}, "run_times": {"this_property": ["Our DFT code, r²SCAN single point with Bader charges (19 atoms, 400 k-points, spin-polarised): 69 s on 16 vCPUs (AMD EPYC)."]}}